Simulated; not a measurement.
{"formula": "LaRuSi2", "space_group": "P2_1/m", "property": "orbital make-up of the electronic states", "method": {"name": "r²SCAN, with Löwdin's projections of the states", "program": "our DFT code", "known_error": "In our tests on 61 crystals, our DFT code and VASP agreed within 0.05 eV on a centre and 1 point on a share nine times in ten, but another choice of orbitals often changes a share by 10 to 60% of itself, and typically moves a centre by 0.1 eV, or by 0.3 for an early metal's d and 0.7 for a metal's p."}, "notes": ["Our DFT code projects the states on free atoms' orbitals, made orthogonal by Löwdin's method, and our own script averages over energy, so counts and shares are approximate.", "A shell's centre is the mean energy of the middle 80% of its filled states, over all its element's atoms, and its marks are the means around their 10% and 90% points. Its count includes its share of the bonds, so a formally empty shell has one too.", "Energies are from the Fermi level, and states are counted down to −12 eV, or −17 for La 5d and Si 3p. A shell may have gaps between its marks, so its centre is a mean and needn't be a level. Weight in a distant band can pull a mark far out, and the centre too.", "Densities of states are of both spins, and are converged to about 5%, except beside narrow peaks and in dips. Those at the Fermi level are averaged over about 0.1 eV, so beside a steep edge they take in its tail.", "The rest of the states lies in shells that aren't named, such as most elements' outer s, or in no orbital, as between the atoms. Most metals' empty p shells aren't projected on, so their neighbours' counts and shares take in part of that weight.", "The d shell of La is wide enough to take in part of the neighbours' states, so its weight in the filled states and at the Fermi level can be too high.", "The f shell of La is empty in the free atom, so its count is mixed in from other states, and its weight in the filled states and at the Fermi level depends much on the projection."], "structure": {"cell": {"a": 4.54, "b": 4.12, "c": 8.39, "beta": 102.68}, "sites": [["La", "2e", 0.0924, 0.25, 0.2016], ["Ru", "2e", 0.3801, 0.25, 0.6107], ["Si", "2e", 0.4617, 0.25, 0.9077], ["Si", "2e", 0.8295, 0.25, 0.5062]], "relaxed_in": "r²SCAN", "starting_structure": "a calculated one from the Materials Project"}, "values": {"filled_shells": {"La 5d": {"electrons_per_atom": 2.3, "centre_eV": -2.62, "lower_mark_eV": -7.9, "upper_mark_eV": -0.5}, "La 4f": {"electrons_per_atom": 0.2, "centre_eV": -1.88, "lower_mark_eV": -5.7, "upper_mark_eV": -0.2}, "Ru 4d": {"electrons_per_atom": 7.5, "centre_eV": -2.66, "lower_mark_eV": -5.2, "upper_mark_eV": -0.9}, "Si 3p": {"electrons_per_atom": 2.7, "centre_eV": -3.37, "lower_mark_eV": -7.2, "upper_mark_eV": -1.0}}, "states_at_the_fermi_level_per_eV_per_atom": 0.42, "mean_states_per_eV_per_atom_in_ranges_from_the_fermi_level": {"−1.5 to 0 eV": 0.63, "−0.3 to 0 eV": 0.41, "0 to 0.3 eV": 0.35, "0 to 1.5 eV": 0.5}, "shares_at_the_fermi_level_percent": {"La 5d": 31, "Ru 4d": 28, "Si 3p": 27, "La 4f": 5, "the rest": 9}, "states_at_the_fermi_level_per_eV_per_atom_of_its_element": {"La 5d": 0.51, "La 4f": 0.082, "Ru 4d": 0.47, "Si 3p": 0.23}}, "ground_state": {"method": "r²SCAN", "program": "our DFT code", "energy_above_hull_meV_per_atom": 0, "magnetic_order": "none"}, "notes_on_the_results": {"notes": ["Within 1.5 eV of the Fermi level the density of states, per eV and atom and averaged over about 0.1 eV, is highest (0.88) at +1.20 eV. It stays above half of that from +0.83 to +1.48 eV. Within 1.5 eV of the Fermi level it is lowest (0.31) at +0.70 eV."]}, "run_times": {"this_property": ["Our DFT code, r²SCAN single point with density of states (8 atoms, 360 k-points, 1,920-point k-mesh for the density of states): 42 s on 16 vCPUs (AMD EPYC)."]}}